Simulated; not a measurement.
{"formula": "Na2GeOsO6", "space_group": "P1", "property": "refractive index and optical absorption", "method": {"name": "r²SCAN by independent particles, moved to HSE06's gap, without excitons, local fields, phonons or spin–orbit coupling", "program": "dft", "known_error": "We have no test on magnets, and in our tests on 54 other crystals with direct gaps over 1.2 eV, it missed the refractive index measured below the gap by 3% on average."}, "notes": ["Spin–orbit coupling, which is left out, may change the gap and this spectrum.", "The onsets share the error of HSE06's gap. In our one test on a magnet of a 4d or 5d metal HSE06's gap was about 2 eV wider than the measured one, and in 44 magnetic insulators of 3d metals it missed by 0.7 eV on average.", "The remaining notes are on the crystal's structure and ground state.", "With spin–orbit coupling a gap in r²SCAN is usually too narrow, so it needn't be nearer the real one than the gap without.", "The magnetic orders were compared without spin–orbit coupling, which is strong on Os, and can change which is lowest.", "r²SCAN can choose the wrong magnetic order, or give one to a crystal that really has none."], "caution": "Some of these results are doubtful; see the notes after them.", "structure": {"cell": {"a": 5.028, "b": 5.187, "c": 5.934, "alpha": 92.47, "beta": 113.29, "gamma": 118.81}, "sites": [["Na", "1a", 0, 0, 0], ["Na", "1a", 0.4233, 0.7039, 0.1548], ["Ge", "1a", 0.3887, 0.1872, 0.5981], ["Os", "1a", 0.0363, 0.5263, 0.5624], ["O", "1a", 0.1646, 0.3709, 0.365], ["O", "1a", 0.2329, 0.3147, 0.7832], ["O", "1a", 0.4577, 0.9167, 0.7786], ["O", "1a", 0.559, 0.1628, 0.3733], ["O", "1a", 0.8559, 0.5267, 0.7893], ["O", "1a", 0.9604, 0.7897, 0.3774]], "relaxed_in": "r²SCAN", "starting_structure": "a calculated one, made by putting other elements into a structure from the Materials Project or the Crystallography Open Database and relaxing it with the learned potential PET-OMat"}, "values": {"refractive_index_at_long_wavelengths": 2.17, "electronic_permittivity": 4.69, "refractive_index_at_589_nm": 2.32, "refractive_index_at_589_nm_by_polarisation": {"at 60° from c": 2.08, "at 31° from c": 2.19, "at 16° from b": 2.67}, "birefringence_at_long_wavelengths": 0.301, "birefringence_at_589_nm": 0.594, "abbe_number": null, "onset_of_direct_absorption_at_1_per_μm_eV": 1.83, "onset_above_band_gap_eV": 0.05, "onset_of_direct_absorption_at_10_per_μm_eV": 2.45, "direct_absorption_at_589_nm_per_μm": 7.8, "efficiency_of_an_ideal_solar_cell_0.5_μm_thick_by_direct_absorption_percent": 25.1}, "ground_state": {"method": "r²SCAN", "program": "dft", "energy_above_hull_meV_per_atom": 32, "magnetic_order": "antiferromagnetic"}, "notes_on_the_results": {"notes": ["Every transition is moved up by 1.19 eV, which makes the least direct gap 1.83 eV, as in HSE06. The band gap in HSE06 is 1.78 eV, and without phonons nothing is absorbed between the two.", "The transition across r²SCAN's least direct gap is weak: its Kane energy 2|p|²/m is 0.02 eV, as a mean over polarisations. No transition at that point up to 3.0 eV higher has a mean Kane energy of 1 eV.", "Some polarisation reaches 1 per μm at 1.83 eV, and at 2.05 eV all of them do, a spread of 0.22 eV. The first polarisation lies at 49° from a and the last nearly perpendicular to the ab plane, 85° apart.", "Up to 9 eV, the mean ε₂, smoothed by 0.1 eV, has peaks of 2.7 at 2.7 eV, 4.8 at 4.4 eV and 5.3 at 8.7 eV.", "Light of 589 nm lies above the direct gap, so the index there is the real part of a complex one, which we haven't tested and which can change fast with the wavelength. The mean index doesn't rise from 656 nm to 486, where it is 2.43 and 2.16, so it has no Abbe number.", "Sunlight (AM1.5G) offers 20.3 mA/cm² above the band gap of 1.78 eV, of which a film 500 nm thick on a mirror, with no reflection at its front, absorbs 18.5 by direct transitions. With only the radiative loss of a perfect absorber with that gap, a film's efficiency would be 25.1%. That is as uncertain as the absorption near the edge.", "The shift exceeds the gap that it corrects, so the strength of the absorption near the edge is uncertain. Where that absorption is strong, the index is uncertain too, even at long wavelengths. In a magnet one shift for all transitions is crude, and those within an ion's own shell, which colour many such crystals, are missing. If p, d or f levels of Os form a band edge, spin–orbit coupling mixes them, which can brighten a weak or forbidden transition, though not one that parity forbids, and can shrink the spread between polarisations.", "HSE06 can hold up moments and open a false gap in a compound of a 4d or 5d metal that is really a metal, as many ruthenates and molybdates are.", "The remaining notes are on the crystal's structure and ground state.", "The crystal's relaxation began in space group R3 with 10 atoms in the primitive cell, and didn't keep that symmetry.", "Against the structure on which the magnetic orders were first compared, the lowest one's relaxation strains the crystal by up to 3.0% and shifts atoms by up to 0.09 Å.", "Without a U, the gap in r²SCAN of a compound with moments on an open d shell can be several times too narrow."]}, "run_times": {"this_property": ["HSE06 single point with band energies (20 atoms, 36 k-points, bands at 8 k-points, spin-polarised): 2.0 min on 16 vCPUs (Intel Xeon).", "r²SCAN single point with independent-particle optics (20 atoms, 160 k-points, 80-point k-mesh for the optics, 149 bands, k·p interpolation between the k-points, spin-polarised): 1.7 min on 16 vCPUs (Intel Xeon).", "r²SCAN single point with independent-particle optics (20 atoms, 160 k-points, 1 k-point for the optics, 36 empty bands, spin-polarised): 1.9 min on 16 vCPUs (Intel Xeon).", "Together these used 89 vCPU-minutes."]}}